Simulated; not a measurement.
{"material": "amorphous Zn₈₀Sn₁₂Hf₈ oxide", "nominal_atomic_percent": {"Hf": 3.64, "O": 54.55, "Sn": 5.45, "Zn": 36.36}, "how_its_cells_were_made": "The learned potential PET-MAD-S 1.6 cooled 6 melts of about 99 atoms (starting temperature 2300 to 2900 K) at 51 to 63 K/ps, with its pressure corrected to DFT's, to 45% of their starting temperature, and then to 300 K in a few ps. VASP, in r²SCAN+rVV10 without spin, then relaxed each glass's atoms and volume at 0 K. Springs kept the hot anions from pairing. So fast a quench leaves more disorder than a real glass has, and the composition may really crystallise or unmix.", "cell": "Number 1 of 6. One cell's values scatter about the glass's.", "atoms_in_the_cell": {"Hf": 4, "O": 54, "Sn": 5, "Zn": 36}, "structure": {"method": "A learned potential's quench, last relaxed in r²SCAN+rVV10 by our DFT code.", "cubic_cell_side_angstrom": 10.576, "positions_angstrom": {"Hf": [[7.25, 10.03, 4.45], [10.14, 8.49, 9.6], [1.01, 4.1, 5.82], [2.08, 1.43, 3.24]], "O": [[5.23, 8.62, 8.28], [10.56, 6.77, 8.46], [8.31, 8.36, 3.37], [1.48, 8.69, 10.15], [7.84, 5.74, 4.5], [6.47, 6.62, 1.74], [7.43, 8.6, 5.93], [8.59, 0.25, 3.04], [9.28, 7.3, 0.34], [6.42, 1.48, 3.91], [4.71, 5.18, 7.42], [4.54, 3.92, 4.69], [0.4, 9.38, 7.6], [9.88, 4.08, 8.91], [1.51, 5.46, 0.36], [5.67, 0.14, 5.9], [4.1, 4.83, 1.56], [1.3, 0.01, 1.93], [1.33, 2.65, 1.63], [9.04, 2.85, 3.97], [2.67, 8.88, 4.75], [3.83, 2.94, 10.02], [2.89, 7.02, 6.9], [1.95, 4.41, 7.58], [8.4, 9.19, 8.6], [2.93, 10.36, 7.34], [0.64, 2.18, 6.63], [6.71, 1.29, 0.87], [6.75, 9.22, 0.44], [6.91, 3.09, 6.47], [0.37, 7.76, 2.85], [5.57, 9.49, 3.31], [5.05, 6.88, 4.72], [2.02, 5.62, 4.75], [1.23, 3.03, 4.14], [7.4, 6.19, 7.45], [6.67, 3.7, 2.23], [0.67, 0.25, 4.43], [4.55, 6.76, 10.13], [3.42, 1.22, 4.78], [9.66, 5.39, 2.64], [4.2, 2.26, 7.17], [8.73, 1.62, 8.98], [3.85, 1.72, 2.14], [6.68, 4.07, 9.76], [3.96, 10.15, 0.37], [9.57, 10.17, 0.22], [9.25, 2.61, 1.16], [10.25, 7.8, 5.66], [1.33, 1.28, 9.63], [9.84, 4.87, 5.99], [8.51, 0.45, 5.94], [6.23, 0.84, 8.78], [3.29, 7.74, 2.19]], "Sn": [[7.8, 2.05, 2.49], [7.75, 0.08, 10.02], [9.51, 6.9, 4.09], [5.23, 2.15, 5.45], [3.82, 5.66, 5.65]], "Zn": [[2.1, 7.42, 3.74], [7.57, 5.3, 2.61], [7.59, 1.42, 7.37], [8.19, 3.98, 5.28], [1.46, 9.74, 5.9], [4.23, 9.83, 4.82], [0.12, 1.19, 0.65], [2.49, 1.51, 6.61], [5.08, 8.67, 10.26], [5.7, 5.32, 0.43], [8.51, 3.38, 10.1], [5.15, 7.56, 2.86], [0.0, 2.22, 8.49], [1.07, 7.41, 6.96], [0.11, 6.43, 1.31], [0.94, 5.16, 9.13], [7.84, 8.03, 1.46], [9.19, 5.57, 7.75], [10.45, 3.58, 2.63], [5.69, 2.34, 10.03], [5.22, 0.2, 1.82], [6.47, 4.51, 7.86], [6.74, 6.83, 5.61], [9.94, 1.48, 5.1], [10.29, 9.75, 2.91], [4.85, 10.45, 7.71], [3.04, 1.28, 0.11], [4.1, 6.99, 8.31], [4.77, 3.48, 2.74], [3.62, 3.73, 8.28], [6.99, 8.09, 7.89], [3.13, 6.43, 0.82], [2.63, 3.81, 0.87], [9.22, 9.3, 6.66], [1.84, 10.11, 8.85], [2.42, 9.18, 1.21]]}}, "density": {"method": "The volume that VASP's r²SCAN+rVV10 gave after the learned potential's quench.", "known_error": "It was 4% from the measured density (root mean square) in 45 oxide glasses and dense films.", "g_per_cm3": 6.35}, "thermal_conductivity": {"method": "Calculated by the harmonic theory of Allen and Feldman, in r²SCAN+rVV10 without spin, by our plane-wave PAW DFT code. That relaxed the cell's atoms again at its volume, to 0.003 eV/Å, and found its force constants by perturbation theory, at 500 eV and Γ. They were interpolated to 4×4×4 wavevectors, with the long-ranged forces of the Born charges. A mode's diffusivity sums its couplings to the others by the heat flux, and we gave that sum's delta function a Gaussian's standard deviation of 0.98 meV, which is four spacings of the lower half of the modes. The modes have Bose–Einstein statistics, and the structure is frozen at every temperature. Anharmonicity, the long free paths of sound waves, any electrons' heat and a film's interfaces are left out.", "known_error": "It usually reads low, and it failed its check on films. For about 55 bulk oxide glasses at room temperature, it gave a median 0.8 of the measured value, and 0.65 to 1.1 for eight in ten. About a quarter of those were measured as diffusivities, which we multiplied by our own heat capacities. For 19 oxide and nitride films the median was 0.8 too, but that range was 0.5 to 1.6, and it predicted the changes between one laboratory's films no better than assuming none. In–Zn and In–Ga–Zn oxides read 0.45 to 0.75, and no oxide of Hf or Zr could be checked. Other temperatures are nearly unchecked, and the cold values can be much lower still, as Si₃N₄'s was at 100 K.", "at_300_k_w_per_m_k": 0.816, "along_x_y_and_z_at_300_k_w_per_m_k": [0.855, 0.818, 0.775], "by_temperature_w_per_m_k": {"100 K": 0.479, "150 K": 0.617, "200 K": 0.71, "250 K": 0.773, "300 K": 0.816, "400 K": 0.868, "500 K": 0.896, "600 K": 0.912}}, "dielectric_response": {"method": "Perturbation theory in r²SCAN+rVV10 by our DFT code, on a shifted 2×2×2 mesh, with the ions' part from the harmonic modes at Γ. One soft mode can dominate that part in a cell.", "known_error": "These weren't themselves checked against measurements. In 356 oxide cells both constants were a median 2% above those of a method in VASP, whose static constant erred by about 25% against measured oxides. That one was 1.6 to 1.8 times too high for five of nine films with much La or Zr, and only 0.4 to 0.6 of the four highest measured constants, those of Nb₂O₅, SrTa₂O₆, LaLuO₃ and a bismuth borate.", "electronic_dielectric_constant": 4.28, "static_dielectric_constant": 13.6, "mean_born_charges_e": {"Hf": 4.68, "O": -2.14, "Sn": 3.91, "Zn": 2.14}}, "run_times": ["r²SCAN+rVV10 relaxation, perturbation theory with a field and Allen–Feldman sums in our DFT code (99 atoms): 631 s on 16 vCPUs (AMD EPYC)."]}